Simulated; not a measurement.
{"formula": "CsYTe2", "space_group": "R-3m", "property": "refractive index and optical absorption", "method": {"name": "r²SCAN with spin–orbit coupling, by independent particles, with the shift that would give HSE06's gap without the coupling, and without excitons, local fields or phonons", "program": "dft", "known_error": "In our tests it missed 15 measured gaps of compounds of Tl, Pb or Bi by 0.4 eV on average, mostly too low, and eight refractive indices were 4% too high."}, "notes": ["Each transition is smeared by 0.1 eV, which limits how well an onset is placed.", "The onsets share the error of HSE06's gap. In our tests on 150 semiconductors to which it gave 1 to 4 eV, HSE06 missed the measured gap by 0.3 eV on average, and was up to about 1 eV too narrow in ionic ones.", "The remaining notes are on the crystal's structure and ground state.", "The gap in r²SCAN+rVV10 is typically 20 to 30% too narrow, by our tests.", "With spin–orbit coupling a gap in r²SCAN+rVV10 is usually too narrow, so it needn't be nearer the real one than the gap without."], "structure": {"cell": {"a": 4.504, "c": 26.566}, "sites": [["Cs", "3a", 0, 0, 0], ["Y", "3b", 0, 0, 0.5], ["Te", "6c", 0, 0, 0.2305]], "relaxed_in": "r²SCAN+rVV10", "starting_structure": "a calculated one from the Alexandria database"}, "values": {"refractive_index_at_long_wavelengths": 2.45, "electronic_permittivity": 6.02, "refractive_index_at_589_nm": 2.76, "refractive_index_at_589_nm_by_polarisation": {"across c": 2.83, "along c": 2.62}, "birefringence_at_long_wavelengths": 0.103, "birefringence_at_589_nm": 0.207, "abbe_number": null, "onset_of_direct_absorption_at_1_per_μm_eV": 2.57, "onset_above_band_gap_eV": 0.9, "onset_of_direct_absorption_at_10_per_μm_eV": 2.71, "direct_absorption_at_589_nm_per_μm": 0, "efficiency_of_an_ideal_solar_cell_0.5_μm_thick_by_direct_absorption_percent": 6.9}, "ground_state": {"method": "r²SCAN+rVV10", "program": "dft", "energy_above_hull_meV_per_atom": 0, "magnetic_order": "none"}, "notes_on_the_results": {"notes": ["Every transition is moved up by 0.38 eV, which without the coupling would make the least direct gap 2.75 eV, as in HSE06. The coupling narrows r²SCAN's least direct gap by 0.29 eV, to 2.09 eV, which the shift makes 2.46 eV. It narrows r²SCAN's band gap by 0.28 eV, and the same change turns the 1.95 eV in HSE06 into 1.67 eV.", "The polarisations' onsets lie close together: their spread, from where one reaches 1 per μm to where all do, is 0.01 eV.", "Up to 9 eV, the mean ε₂, smoothed by 0.1 eV, has peaks of 7.0 at 3.2 eV and 7.5 at 5.1 eV.", "The mean index rises by 0.4981 from 656 to 486 nm, for an Abbe number of 3.5, which doesn't count, since the crystal absorbs at or near those wavelengths.", "Sunlight (AM1.5G) offers 23.5 mA/cm² above the band gap of 1.67 eV, of which a film 500 nm thick on a mirror, with no reflection at its front, absorbs 5.6 by direct transitions. With only the radiative loss of a perfect absorber with that gap, a film's efficiency would be 6.9%. With so indirect a gap a real film also absorbs with a phonon's help, as silicon does, and could be far more efficient.", "Without the coupling, by the same functional and shift, absorption would reach 1 per μm at 2.78 eV, which is 0.83 eV above its band gap of 1.95 eV; the index at 589 nm would be 2.72; a film's efficiency would be 4.9%."]}, "run_times": {"this_property": ["r²SCAN single point, 2 runs (4 atoms): 5 s (64 k-points) and 7 s (256 k-points) on 4 vCPUs (Intel Xeon).", "r²SCAN single point with band energies, 2 runs (4 atoms, 64 k-points): 6 s (bands at 14 k-points) and 7 s (bands at 48 k-points) on 4 vCPUs (Intel Xeon).", "HSE06 single point with band energies (4 atoms, 64 k-points, bands at 2 k-points): 7 s on 16 vCPUs (AMD EPYC).", "r²SCAN+SOC single point with band energies (4 atoms, 64 k-points, with a search for the band edges over many further k-points): 7 s on 16 vCPUs (Intel Xeon).", "r²SCAN+SOC single point with independent-particle optics (4 atoms, 100 k-points, 12,500-point k-mesh for the optics, 116 bands): 2.6 min on 16 vCPUs (AMD EPYC).", "r²SCAN single point with independent-particle optics (4 atoms, 100 k-points, 12,500-point k-mesh for the optics, 58 bands): 42 s on 16 vCPUs (Intel Xeon).", "r²SCAN single point with independent-particle optics (4 atoms, 108 k-points, 58 bands, k·p interpolation between the k-points): 27 s on 4 vCPUs (Intel Xeon).", "Together these used 59 vCPU-minutes."]}}